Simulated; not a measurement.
{"formula": "CaAu6In5", "space_group": "C2/m", "property": "relaxed structure and formation energy", "method": {"name": "r²SCAN", "program": "dft", "known_error": "On alloys and other crystals with few anions or none in our tests, it missed measured formation enthalpies by 0.05 eV per atom and volumes by 1.5% on average. Its competing phases and elements may have used any of our builds. Put on one zero, their energies agreed within 0.13 meV per atom in nine of ten, but about one magnetic run in fifty ended in another state."}, "notes": ["The values with spin–orbit coupling rest on a further run, with no atom moved. All the others leave it out.", "The hull is built from a list of measured and predicted phases of these elements, in the same method. Most of those were relaxed by a learned potential and then loosely by DFT, which in a few left the potential's cell as it was.", "In our tests the cohesive energies of 22 transition metals missed by 0.4 eV per atom on average, and a compound carries its elements' errors in proportion.", "The states at the Fermi level are averaged over about 0.1 eV.", "A label such as Au1 counts that element's sites, in the structure's order.", "The formation energy is relative to fcc Ca, fcc Au and tetragonal In.", "Our list of phases has no other structure of this formula, so none was compared."], "values": {"formation_energy_eV_per_atom": -0.342, "energy_above_hull_meV_per_atom": 81, "cohesive_energy_eV_per_atom": 3.23, "band_gap_eV": 0.0, "states_at_fermi_level_per_eV_per_atom": 0.38, "unenhanced_sommerfeld_coefficient_mJ_per_K2_per_mol_of_atoms": 0.91, "density_g_per_cm3": 11.1, "volume_Å3_per_atom": 22.38, "magnetic_order": "none", "formation_energy_with_spin_orbit_eV_per_atom": -0.34, "band_gap_with_spin_orbit_eV": 0.0, "states_at_fermi_level_with_spin_orbit_per_eV_per_atom": 0.39, "dimensions_of_bonding": 3, "is_polar": false, "nearest_neighbours_Å": {"Au–In": 2.72, "Ca–Au": 3.02}, "neighbours": {"Ca": "6 Au (4 at 3.02 and 2 at 3.30 Å) [octahedron]", "Au1": "6 In at 2.72 to 2.99 Å and 2 Au at 3.15 Å", "Au2": "5 In (2 at 2.83, 2 at 2.85 and 1 at 2.95 Å), 2 Au at 3.03 Å and 1 Ca at 3.30 Å", "Au3": "5 In (4 at 2.73 to 2.83 and 1 at 3.46 Å), 2 Ca at 3.02 Å and 2 Au at 3.15 Å", "In1": "6 Au (2 at 2.76 and 4 at 2.79 Å) and 4 In at 3.35 Å", "In2": "6 Au at 2.72 to 2.99 Å", "In3": "7 Au (6 at 2.83 to 2.97 and 1 at 3.46 Å) and 2 In at 3.35 Å"}, "shortest_distances_of_other_pairs_Å": {"Ca–In": 3.8}, "lowest_mixture_of_other_formulas": [{"formula": "AuIn", "space_group": "Cmcm", "share_of_atoms": 0.458, "formation_energy_eV_per_atom": -0.28, "structure_is_from": "our own calculations"}, {"formula": "Ca4Au10In3", "space_group": "Cmce", "share_of_atoms": 0.354, "formation_energy_eV_per_atom": -0.668, "structure_is_from": "the Materials Project"}, {"formula": "AuIn2", "space_group": "Fm-3m", "share_of_atoms": 0.188, "formation_energy_eV_per_atom": -0.312, "structure_is_from": "the Materials Project"}], "energy_above_that_mixture_meV_per_atom": 81}, "structure": {"cell": {"a": 17.457, "b": 4.257, "c": 7.595, "beta": 107.92}, "sites": [["Ca", "2a", 0, 0, 0], ["Au", "4i", 0.1599, 0, 0.516], ["Au", "4i", 0.1919, 0, 0.0224], ["Au", "4i", 0.4667, 0, 0.7035], ["In", "2c", 0, 0, 0.5], ["In", "4i", 0.3156, 0, 0.7388], ["In", "4i", 0.3648, 0, 0.2341]], "relaxed_in": "r²SCAN", "before_relaxation": {"source": "a calculated one from the Alexandria database", "space_group": "P-1", "cell": {"a": 4.479, "b": 7.184, "c": 9.095, "alpha": 106.29, "beta": 103.04, "gamma": 90.48}, "sites": [["Ca", "1a", 0, 0, 0], ["Au", "2i", 0.1451, 0.4951, 0.3134], ["Au", "2i", 0.183, 0.0099, 0.3815], ["Au", "2i", 0.4671, 0.7056, 0.93], ["In", "1c", 0, 0.5, 0], ["In", "2i", 0.322, 0.7373, 0.6205], ["In", "2i", 0.3733, 0.2386, 0.7338]]}}, "notes_on_the_results": {"notes": ["DFT reaches this structure both by itself and after a learned potential has taken the relaxation's first steps. No distortion of lower symmetry was looked for, except any that an order of spins or orbitals brings, so the crystal may be unstable against one.", "The crystal's relaxation began in space group P-1 with 12 atoms in the primitive cell, and ended within 0.03 Å of the higher symmetry of space group C2/m.", "No lower state came from starting with parallel spins."]}, "run_times": {"relaxation_and_ground_state": ["The learned potential PET-MAD, first guess at the structure, which DFT may not use (12 atoms): 13 s on 4 vCPUs (AMD EPYC).", "r²SCAN single point, 2 runs (12 atoms, 45 k-points, spin-polarised): 35 s each on 4 vCPUs (Intel Xeon).", "r²SCAN single point, 3 runs (12 atoms, 128 k-points, light settings): from 13 s to 30 s (spin-polarised) on 16 vCPUs (Intel Xeon), summing to 70 s.", "r²SCAN relaxation, 3 runs (12 atoms): from 26 s (60 k-points, 6 steps) to 99 s (360 k-points, 7 steps) on 16 vCPUs (Intel Xeon), summing to 3.1 min.", "r²SCAN single point with band energies (12 atoms, 192 k-points, bands at 490 k-points): 55 s on 16 vCPUs (Intel Xeon).", "r²SCAN single point with density of states (12 atoms, 72 k-points, 576-point k-mesh for the density of states): 24 s on 16 vCPUs (Intel Xeon).", "r²SCAN+SOC single point with density of states (12 atoms, 72 k-points, 576-point k-mesh for the density of states): 2.7 min on 16 vCPUs (Intel Xeon).", "Together these used 2.3 vCPU-hours."]}}